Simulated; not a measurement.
{"formula": "Al3TiN4", "space_group": "Pm-3m", "property": "dilute substitutional solute", "of": {"solute": "Cu"}, "method": {"name": "r²SCAN supercell, relaxed in a fixed cell and corrected for its strain", "program": "dft", "known_error": "In pure non-magnetic metals, plain r²SCAN missed 22 measured heats of solution by 0.13 eV on average and up to 0.5, 32 changes of volume by 0.6 Å³ and up to 3.8, with transition metals' the worst, and 18 bindings with a vacancy by 0.07 eV and up to 0.2, and all three heats at saturation were 0.3 to 0.7 eV too high; no compound was checked; no magnet was checked in this functional."}, "notes": ["One atom of Cu took the place of one of Al or Ti or N in a ferromagnetic supercell of 96 atoms that repeats every 10.1 Å, and the atoms were relaxed in the fixed cell. Each of four unlike sites was calculated.", "No site between the atoms was calculated. Each relaxation kept its starting symmetry, so a lower form with less would have been missed. Zero-point motion and the entropy of vibrations are left out.", "An element's sites are numbered in the order in which the structure lists them."], "caution": "The crystal's structure or ground state is in some doubt; see the notes after the results.", "structure": {"cell": {"a": 4.109}, "sites": [["Al", "3c", 0, 0.5, 0.5], ["Ti", "1a", 0, 0, 0], ["N", "1b", 0.5, 0.5, 0.5], ["N", "3d", 0.5, 0, 0]], "relaxed_in": "r²SCAN", "starting_structure": "an ordered model of a disordered alloy, made by putting other elements into a structure from the Materials Project or the Crystallography Open Database and relaxing it with the learned potential PET-OMat"}, "values": {"replaces": "Al", "heat_of_solution_from_its_element_eV": -0.42, "chemical_potential_of_the_replaced_atom_for_that_heat_from_its_element_eV": -2.23, "heat_of_solution_at_saturation_eV": -0.42, "change_of_volume_Å3_per_solute_atom": 3.0}, "ground_state": {"method": "r²SCAN", "program": "dft", "energy_above_hull_meV_per_atom": 293, "magnetic_order": "ferromagnetic", "kind_of_order_is_decided_in_this_method": false}, "notes_on_the_results": {"notes": ["Its heat of solution on Al is −0.42 eV, counted from fcc Cu (space group Fm-3m), so dissolving it gives off heat. That is for the growth of the host that favours the solute most, with a chemical potential, counted from the element at 0 K, of −2.23 eV for Al, in equilibrium with N₂ gas at 1000 K and 1 bar and solid TiN from the Materials Project. It would be 0.53 eV on Ti, 5.71 eV on N2 and 7.13 eV on N1, in the growth that favours each. So those differences aren't site preferences. In a growth in which the host is poorest in Al, the Cu prefers the site of Al to that of Ti by 0.95 eV. In a growth in which the host is poorest in Ti, the Cu prefers the site of Al to that of Ti by 0.95 eV. In a growth in which the host is poorest in N, the Cu prefers the site of Al to that of Ti by 0.95 eV. None of the compounds of Cu that were calculated would form first in that growth, so the heat at saturation is the same. With little or no cost even then, it may dissolve far beyond the dilute limit, or form a compound that isn't listed. The host lies 293 meV per atom above its competing phases, which set the chemical potentials. Its own atoms' are on average that much higher, and one element's may be several times that, which would shift the heats.", "Relaxing moves the nearest atoms: 6 N by 0.14 Å outwards on average. By the cell's stress and the host's bulk modulus, each atom of Cu would swell the crystal by 3.0 Å³, or 35% of a mean atom's volume. The Cu has next to no moment.", "The remaining notes are on the crystal's structure and ground state.", "The magnetic order is undecided, since the lowest states are too close to rank with confidence. DFT often gives a metal weak moments that the real one lacks, so this one's may not be real."]}, "run_times": {"this_property": ["Choice of a supercell: 2 s on 16 vCPUs (AMD EPYC).", "r²SCAN single point, 6 runs (8 atoms, 2,304 k-points, spin-polarised): 57 to 65 s each on 4 vCPUs, summing to 6.1 min.", "r²SCAN single point, 12 runs (96 atoms): from 56 s (3×3×3 k-mesh, spin-polarised) to 4.5 min (192 k-points, spin-polarised) on 16 vCPUs (AMD EPYC), summing to 23 min.", "r²SCAN relaxation in a fixed cell, 15 runs (96 atoms, 3×3×3 k-mesh, spin-polarised): from 59 s (4 steps) to 2.2 min (6 steps) on 16 vCPUs (AMD EPYC), summing to 24 min.", "Together these used 13 vCPU-hours.", "Its runs, timed or not, include those on the perfect crystal, but not any shared ones behind its elements' energies and its competing phases."]}}